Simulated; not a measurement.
{"formula": "Cu2Cd0.083Mg0.917SiSe4", "space_group": "Pmn2_1", "property": "random alloy", "of": {"alloy": "Cu2Cd1-xMgxSiSe4", "x": 0.917}, "method": {"name": "r²SCAN on a special quasirandom cell of 96 atoms, at 0 K and without the entropy of mixing; the gap is HSE06's without spin–orbit coupling, self-consistent on one k-point, plus what a dense mesh adds in the end members, and with degenerate band edges averaged", "program": "The DFT code, and icet 4.0 for the arrangement", "known_error": "In our tests on 80 compounds of Cu or Ag, HSE06 missed the measured gap by 0.35 eV on average, and was usually too narrow."}, "notes": ["In our tests two codes' mixing energies differed by up to 1.3 meV per atom, which here would be 0.14 eV in the interaction parameter.", "The cell holds a single Cd atom, so it shows an isolated impurity and no clusters.", "The distances are means over each shared site's 4 nearest atoms.", "The formation energy is relative to fcc Cu, hcp Mg, hcp Cd, diamond Si and trigonal Se."], "values": {"band_gap_eV": 2.05, "band_gap_with_spin_orbit_eV": 2.04, "gap_type": "direct", "valence_top_at": "Γ", "conduction_bottom_at": "Γ", "bowing_at_this_x_eV": 0.15, "end_members_gaps_in_this_structure_eV": {"Cu2CdSiSe4": 1.57, "Cu2MgSiSe4": 2.1}, "mixing_energy_meV_per_atom": 0.1, "interaction_parameter_eV_per_shared_site": 0.011, "formation_energy_eV_per_atom": -0.627, "density_g_per_cm3": 4.74, "volume_Å3_per_atom": 22.0, "volume_above_vegards_law_percent": 0.0, "mean_nearest_neighbour_distances_Å": {"Cd–Se": 2.65, "Mg–Se": 2.59}}, "structure": {"cell": {"a": 7.961, "b": 6.783, "c": 6.519}, "sites": [["Cu", "4b", 0.2522, 0.1767, 0], [{"Cd": 0.083, "Mg": 0.917}, "2a", 0, 0.6538, 0.0105], ["Si", "2a", 0, 0.3237, 0.5085], ["Se", "2a", 0, 0.3025, 0.1561], ["Se", "2a", 0, 0.6472, 0.612], ["Se", "4b", 0.2311, 0.159, 0.6323]], "relaxed_in": "r²SCAN", "starting_structure": "one between the relaxed Cu2CdSiSe4 and Cu2MgSiSe4, both begun in the structure of Cu2CdSiSe4, which is a calculated one from the Materials Project"}, "ground_state": {"method": "r²SCAN", "program": "dft", "energy_above_hull_meV_per_atom": 13}, "notes_on_the_results": {"notes": ["Among measured and predicted phases the hull is of Cu3SiSe4 (I-42m), Mg2SiSe4 (Pnma), Cu2CdSiSe4 (Pmn2_1) and Cu, and lies 13 meV per atom below the end members in this structure, from which the mixing energy is taken.", "The structure is the supercell's average, in Cu2CdSiSe4's symmetry, and the atoms lie up to 0.07 Å from its sites. A learned potential took the relaxation's first steps, and DFT finished it."]}, "run_times": {"this_property": ["r²SCAN single point, 3 runs (16 atoms): from 34 s (120 k-points) to 53 s (128 k-points) on 4 vCPUs (AMD EPYC), summing to 2.1 min.", "r²SCAN relaxation (16 atoms, 54 k-points, 5 steps): 16 s on 16 vCPUs (AMD EPYC).", "r²SCAN single point with band energies (16 atoms, 72 k-points, bands at 93 k-points): 30 s on 16 vCPUs (AMD EPYC).", "r²SCAN single point with band energies (16 atoms, 72 k-points, bands at 4 k-points): 37 s on 4 vCPUs (AMD EPYC).", "The learned potential PET-MAD, first guess at the structure, which DFT may not use (16 atoms): 10 s on 4 vCPUs (AMD EPYC).", "r²SCAN single point, 4 runs (16 atoms): from 29 s (48 k-points) to 40 s (120 k-points) on 4 vCPUs (AMD EPYC), summing to 2.3 min.", "r²SCAN relaxation (16 atoms, 36 k-points, 4 steps): 24 s on 4 vCPUs (AMD EPYC).", "r²SCAN relaxation (96 atoms, 2×2×2 k-mesh, 4 steps): 2.4 min on 16 vCPUs (AMD EPYC).", "r²SCAN single point with band energies, 2 runs: 15 s (16 atoms, 36 k-points, bands at 66 k-points) and 33 s (96 atoms, 1 k-point, bands at 2 k-points) on 16 vCPUs (AMD EPYC).", "r²SCAN single point with band energies, 3 runs (16 atoms): from 13 s (6 k-points, bands at 3 k-points) to 17 s (36 k-points, bands at 4 k-points) on 4 vCPUs (AMD EPYC), summing to 43 s.", "The learned potential PET-MAD, relaxations of the shaken end members, with the choice of their supercell (96 atoms): 62 s on 4 vCPUs (AMD EPYC).", "HSE06 single point with band energies, 4 runs (16 atoms, bands at 3 k-points): from 34 s (6 k-points) to 70 s (54 k-points) on 16 vCPUs (AMD EPYC), summing to 3.2 min.", "icet and the learned potential PET-MAD, search for a special quasirandom structure, and its relaxation to start DFT from (96 atoms): 36 s on 4 vCPUs (AMD EPYC).", "r²SCAN+SOC single point with band energies, 2 runs (16 atoms, 6 k-points, bands at 3 k-points): 38 to 39 s each on 4 vCPUs (AMD EPYC).", "HSE06 single point with unfolded bands (96 atoms, 1 k-point, bands at 2 k-points): 31 min on 32 vCPUs (AMD EPYC).", "Together these used 19 vCPU-hours.", "Its runs, timed or not, include those on its pure end members."]}}